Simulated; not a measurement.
{"formula": "NH4Li2Be2F7", "space_group": "Pnma", "property": "spin–orbit splittings at the band edges", "method": {"name": "r²SCAN with spin–orbit coupling", "program": "dft", "known_error": "In our tests on 11 semiconductors with no atom heavier than tellurium, r²SCAN's split-off energies were typically 5% under the measured ones (in Carrier and Wei, arXiv:cond-mat/0403409), while its gaps are usually too narrow, and its spin splittings have had only one test against measurement (Sakano et al., arXiv:1205.3005)."}, "notes": ["The bands, and so the gap, were made self-consistent with spin–orbit coupling, with no atom moved.", "The crystal has an inversion, which with time reversal keeps every level twofold, so no band's spins are split.", "Coordinates of k are in the reciprocal axes of the conventional cell.", "The remaining notes are on the crystal's structure and ground state.", "The gap in r²SCAN is typically 20 to 30% too narrow, by our tests."], "values": {"r²SCAN_gap_without_the_coupling_eV": 8.15, "r²SCAN_gap_with_the_coupling_eV": 8.15, "valence_top_at": "near k = (0, 0, 0.33)", "conduction_bottom_at": "Γ", "valence_spin_splitting_meV": 0, "valence_spin_splitting_coefficient_α_eV_Å": 0, "conduction_spin_splitting_meV": 0, "conduction_spin_splitting_coefficient_α_eV_Å": 0}, "structure": {"cell": {"a": 10.065, "b": 11.958, "c": 4.85}, "sites": [["Li", "8d", 0.1561, -0.0004, 0.1857], ["Be", "8d", 0.093, 0.1328, 0.6829], ["N", "4c", 0.3521, 0.25, 0.2377], ["H", "4c", 0.2506, 0.25, 0.2533], ["H", "4c", 0.3939, 0.25, 0.4303], ["H", "8d", 0.1165, 0.6814, 0.6302], ["F", "4c", 0.1487, 0.25, 0.7839], ["F", "8d", 0.0544, 0.6247, 0.2395], ["F", "8d", 0.1092, 0.1263, 0.3692], ["F", "8d", 0.1754, 0.0382, 0.8194]], "relaxed_in": "r²SCAN", "starting_structure": "a measured one from the Crystallography Open Database"}, "ground_state": {"method": "r²SCAN", "program": "dft", "energy_above_hull_meV_per_atom": 0, "magnetic_order": "none"}, "notes_on_the_results": {"notes": ["Without the coupling, neither edge is a threefold level that lies clear of the other bands, so no split-off energy is given."]}, "run_times": {"this_property": ["r²SCAN+SOC single point with band energies (64 atoms, 16 k-points, with a search for the band edges over many further k-points): 29 s on 16 vCPUs (AMD EPYC)."]}}